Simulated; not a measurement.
{"formula": "CrWO4", "space_group": "Pc", "property": "magnetic ordering temperature, exchange couplings and magnons", "method": {"name": "r²SCAN+U (U = 1 eV on Cr and 3 eV on W) fit to collinear orders' energies, with a classical Monte Carlo", "program": "Our DFT code and UppASD 6.0.2", "known_error": "On oxides and fluorides with a U it was mostly too low, and came within a quarter of the measured ordering temperature for 7 of 9 in our first test but only 1 of 11 in a second, where it gave 0.1 to 2 times the measured one, and it was far too high for a ferromagnetic iodide."}, "notes": ["These values belong to the calculated collinear order, which may well not be the real one, and another order would have others.", "The couplings are from the energies of collinear orders, with the relaxed crystal held. 25 runs were made, in cells of up to 24 atoms. The k-meshes have 72 to 144 points.", "The Curie–Weiss temperature is much rougher than an ordering temperature, and can have the wrong sign where couplings compete.", "A coupling's neighbours are the number of such pairs that an atom of its first site has, on average.", "With a U the couplings and magnons may still be too strong. Classical spins order too low, which can hide that in the temperature.", "The values leave out spin–orbit coupling.", "The remaining notes are on the crystal's structure and ground state.", "The gap in r²SCAN+U may be too narrow, but a U on Mo or W can also open a gap in a crystal that is really a metal.", "The magnetic orders were compared without spin–orbit coupling, which is strong on W, and can change which is lowest.", "r²SCAN+U can choose the wrong magnetic order, or give one to a crystal that really has none.", "With a U, an order of the d orbitals can distort a crystal far more than it really does."], "caution": "Some of these results are doubtful; see the notes after them.", "structure": {"cell": {"a": 4.561, "b": 5.525, "c": 5.056, "beta": 90.84}, "sites": [["Cr", "2a", 0, 0.1465, 0], ["W", "2a", 0.4986, 0.3367, 0.5098], ["O", "2a", 0.2241, 0.1181, 0.3355], ["O", "2a", 0.2654, 0.3849, 0.8318], ["O", "2a", 0.7191, 0.38, 0.1716], ["O", "2a", 0.767, 0.1234, 0.6585]], "relaxed_in": "r²SCAN+U (U = 1 eV on Cr and 3 eV on W)", "starting_structure": "a calculated one from the Open Quantum Materials Database"}, "values": {"curie_temperature_K": 86, "mean_field_temperature_K": 172, "curie_weiss_temperature_K": 97, "model_keeps_the_order": true, "magnon_bandwidth_meV": 134, "spin_wave_stiffness_meV_Å2": 30, "exchange_stiffness_pJ_per_m": 0.75, "mean_spins_with_what_they_induce_μB": {"Cr": 3.0, "W": 1.0}, "chief_couplings": [{"pair": "Cr–Cr", "distance_Å": 3.0, "neighbours": 2, "J_meV": 2.0}, {"pair": "Cr–Cr", "distance_Å": 4.65, "neighbours": 2, "J_meV": -1.2}, {"pair": "Cr–Cr", "distance_Å": 5.06, "neighbours": 2, "J_meV": -1.0}, {"pair": "W–W", "distance_Å": 3.11, "neighbours": 2, "J_meV": 5.2}, {"pair": "W–W", "distance_Å": 4.56, "neighbours": 2, "J_meV": -1.8}, {"pair": "Cr–W", "distance_Å": 3.51, "neighbours": 1, "J_meV": 11.5}, {"pair": "Cr–W", "distance_Å": 3.51, "neighbours": 1, "J_meV": 2.9}, {"pair": "Cr–W", "distance_Å": 3.51, "neighbours": 1, "J_meV": 2.1}, {"pair": "Cr–W", "distance_Å": 3.55, "neighbours": 1, "J_meV": 19.3}, {"pair": "Cr–W", "distance_Å": 3.57, "neighbours": 1, "J_meV": 3.1}, {"pair": "Cr–W", "distance_Å": 3.63, "neighbours": 1, "J_meV": -6.2}, {"pair": "Cr–W", "distance_Å": 3.66, "neighbours": 1, "J_meV": 8.5}]}, "ground_state": {"method": "r²SCAN+U", "program": "our DFT code", "energy_above_hull_meV_per_atom": 47, "magnetic_order": "ferromagnetic", "kind_of_order_is_decided_in_this_method": false}, "repeats": [{"of": "a fit to the energies of spin orders", "report": ["Exchange couplings from the energies of collinear orders, by VASP with r²SCAN+U, with the relaxed crystal held. 25 runs were made, in cells of up to 24 atoms. The k-meshes have 36 to 72 points.", "They are fitted to E = −Σ J e·e over pairs of unit vectors, so a positive J favours parallel spins. There are 16 couplings, out to 5.1 Å, which take in those of longer bonds. Of those, 4 are too small to tell from none, and taken as none. The fit misses the energies by 0.61 meV per spin, over a range of 42. So large a misfit could hide weak couplings that matter, so the results are rough. The spins are Cr 3.0 and W 1.0 μB, by the orders' net moments. One of the orders lies 2.3 meV per spin below the ground state's own.", "The chief couplings in meV, each with the first atom's number of such neighbours: Cr–Cr +0.9 (2 at 3.00 Å), −1.5 (2 at 4.65 Å), −1.2 (2 at 5.06 Å); W–W +4.8 (2 at 3.11 Å), −2.2 (2 at 4.56 Å); Cr–W +10.7 (1 at 3.51 Å), +2.0 (1 at 3.51 Å), +1.3 (1 at 3.51 Å), +18.6 (1 at 3.55 Å), +2.2 (1 at 3.57 Å), −6.9 (1 at 3.63 Å), +7.6 (1 at 3.66 Å).", "All of one atom's couplings add up to: Cr +31.8, W +40.8 meV.", "Cooled in UppASD, the model ends in another collinear order, 2.5 meV per spin below this order. That gain is 12.2% of the cooled state's energy. In that state the Cr–W pairs at 3.51 Å that are parallel in this order have a mean cosine of −0.33, and the Cr–W pairs at 3.63 Å that are parallel in this order have a mean cosine of −1.00.", "In a classical Monte Carlo (UppASD) the cooled state orders at 83 K, against 160 K in mean field. Since that state isn't the ground state's order, neither figure counts as a value. The Curie–Weiss temperature is +72 K for these classical spins."], "run_times": {"this_calculation": ["UppASD, classical Heisenberg Monte Carlo temperature scan with the model's ground state (4 spins and 24 couplings per cell, supercells of some thousands of spins): 18 s on 16 vCPUs (Intel Xeon)."]}}], "notes_on_the_results": {"notes": ["They are fitted to E = −Σ J e·e over pairs of unit vectors, so a positive J favours parallel spins. There are 16 couplings, out to 5.1 Å, which take in those of longer bonds. Of the couplings, 4 are too small to tell from none, and taken as none. The fit misses the energies by 0.57 meV per spin, where those energies span 45 meV per spin. So large a misfit could hide weak couplings that matter, so the results are rough.", "All of one atom's couplings add up to: Cr +40.8, W +48.1 meV.", "In the model this order is stable against every small turn, so no spiral, canting or other order lies lower.", "The magnons are from linear spin-wave theory without anisotropy. Their stiffness is the geometric mean of three principal values that run from 4.9 to 95 meV Å².", "With the same couplings, quantum spins that all had one S would have mean-field and Curie–Weiss temperatures (S + 1)/S times as large as these classical ones. But the model's moments differ in size, and if the real spins do too, no such factor holds.", "The remaining notes are on the crystal's structure and ground state.", "The crystal's structure is within 0.1 Å of space group P2/c.", "The crystal's relaxation began in space group P2/c with 12 atoms in the primitive cell, and didn't keep that symmetry.", "The crystal lies 47 meV per atom above another structure of this formula, one from the Materials Project in space group Cmmm.", "The magnetic order is undecided, since the lowest states are too close to rank with confidence.", "The gap depends on the order: in r²SCAN+U and on the same k-points, another state, with opposed spins and no net moment, has a gap that is 0.67 eV wider.", "A U works against bonds between atoms of Mo or W, and favours moments in their place. In this crystal, atoms of Mo or W have moments, and their polyhedra share edges or faces. Not all such neighbours really bond. But if these do, their moments, their couplings and the gap may be false, and a form with shorter bonds may be more stable. An oxide may also seem much more stable than it is: of 36 with such moments, the U lowered the energy above the hull in 28, and by over 100 meV per atom in 11."]}, "run_times": {"this_property": ["Our DFT code, r²SCAN+U single point, 2 runs (12 atoms, 144 k-points, spin-polarised): 40 to 44 s each on 4 vCPUs (Intel Xeon).", "Our DFT code, r²SCAN+U single point, 23 runs (spin-polarised): from 14 s to 47 s (both of those: 24 atoms, 80 k-points) on 16 vCPUs (Intel Xeon), summing to 9.0 min.", "UppASD, classical Heisenberg Monte Carlo temperature scan with the model's ground state and spin waves (4 spins and 24 couplings per cell, supercells of some thousands of spins): 19 s on 16 vCPUs (Intel Xeon).", "Together these used 2.6 vCPU-hours."]}}